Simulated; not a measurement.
{"formula": "KAuCl3", "space_group": "P2_1/c", "property": "Mössbauer parameters", "of": {"nucleus": "197Au"}, "method": {"name": "r²SCAN+rVV10", "program": "our DFT code", "known_error": "Those of linear gold(I) were 11 to 38% too small, and those of square-planar gold(III) up to 1.9 mm/s off, most of all where the measured one is near zero."}, "notes": ["Spin–orbit coupling is left out, which can move the gradients at and beside Au. In our tests it moved some heavy elements' by next to nothing, and Bi's in Bi₂Se₃ by over half.", "Where the asymmetry is near 1, the signs and Vzz's axis say little."], "caution": "The crystal's structure or ground state is in some doubt; see the notes after the results.", "structure": {"cell": {"a": 6.353, "b": 8.32, "c": 11.927, "beta": 121.58}, "sites": [["K", "4e", 0.2015, 0.1201, 0.7524], ["Au", "2a", 0, 0, 0], ["Au", "2d", 0.5, 0, 0.5], ["Cl", "4e", 0.1631, 0.1537, 0.463], ["Cl", "4e", 0.2592, 0.6506, 0.4601], ["Cl", "4e", 0.337, 0.5071, 0.7715]], "relaxed_in": "r²SCAN+rVV10", "starting_structure": "a calculated one from the Open Quantum Materials Database"}, "values": {"sites": {"Au1": {"isomer_shift_mm_per_s": null, "quadrupole_splitting_mm_per_s": -3.59, "Vzz_1e21_V_per_m2": -33.6, "asymmetry": 0.19, "Vzz_axis": "towards a neighbouring Cl"}, "Au2": {"isomer_shift_mm_per_s": null, "quadrupole_splitting_mm_per_s": -0.48, "Vzz_1e21_V_per_m2": -4.07, "asymmetry": 0.85, "Vzz_axis": "at 15° to its shortest bond (to Cl)"}}}, "ground_state": {"method": "r²SCAN+rVV10", "program": "our DFT code", "energy_above_hull_meV_per_atom": 2, "magnetic_order": "none"}, "notes_on_the_results": {"notes": ["The parameters are for atoms at rest. Velocities are for the γ ray of 77.3 keV. The splitting has the sign of eQVzz, for the ground level's tabulated quadrupole moment Q of +547 mb (Stone, IAEA, INDC(NDS)-0833, 2021). A site's number counts its element's sites in the structure's order.", "At Au1 the isomer shift comes out as −0.56 mm/s.", "At Au2 the isomer shift comes out as −0.34 mm/s.", "By Löwdin's projections in our DFT code, Au1's d orbitals hold 9.60 electrons, and dxy + dx²−y² − (dxz + dyz)/2 − dz² is +0.26, with z along the axis of Vzz; Au2's d orbitals hold 9.33 electrons, and dxy + dx²−y² − (dxz + dyz)/2 − dz² is +0.21, with z along the axis of Vzz. These counts move charge from anions to cations, so they compare only between sites with like neighbours, and to about 0.03 electron. A positive imbalance makes Vzz more positive, but uneven p orbitals, which aren't counted, often outweigh it.", "The isomer shift is against a source in Pt, from the density at the nucleus by a straight line that is fitted to the measured shifts of 12 sites. It misses those by nearly a fifth of their range, so the shift isn't given as a value.", "The remaining notes are on the crystal's structure and ground state.", "Only estimates put some other structures of this formula higher, so one may still be lower. They rest partly on a stored DFT result in VASP's r²SCAN, shifted by a fit to the scale of our DFT code's r²SCAN+rVV10, and partly on structures that a learned potential relaxed, and DFT didn't.", "In our tests on compounds of Rh, Ir, Pd, Pt or Au with oxygen or a halogen, so narrow a gap in r²SCAN+rVV10 was typically 45 to 65% narrower than HSE06's, which may itself be too wide."]}, "run_times": {"this_property": ["Our DFT code, r²SCAN+rVV10 single point with electric field gradients (20 atoms, 72 k-points): 42 s on 4 vCPUs (Intel Xeon).", "Our DFT code, r²SCAN+rVV10 single point (20 atoms, 72 k-points): 20 s on 16 vCPUs (Intel Xeon).", "Together these used 8.1 vCPU-minutes."]}}